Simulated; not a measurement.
{"formula": "Zr3Fe4Ge4", "space_group": "Immm", "property": "plasma frequency and Fermi velocity", "method": {"name": "r²SCAN", "program": "The DFT code and BoltzTraP2 26.3.1", "known_error": "In our tests on 28 metals, its plasma frequencies missed the measured ones by 13% in the median and were mostly too high, most of all in the magnets Fe and FeSn, at 1.7 and 2.6 times the measured."}, "notes": ["BoltzTraP2 interpolated the bands from 476 irreducible k-points. The sums over the Fermi surface are at 300 K, without spin–orbit coupling, averaged over magnetic domains. The plasma frequency is Drude's, unscreened. All electrons are taken to have one mean free path λ, which isn't calculated. Correlations that make electrons heavier are left out.", "These are the figures of the magnetic order that is given, and can change much with that order.", "The remaining notes are on the crystal's structure and ground state.", "r²SCAN puts the magnetic metals Cr, Fe and Co too low in energy beside many of their compounds, so one that has been made can seem unstable, most of all where that element is among its competing phases.", "r²SCAN can give a metal moments that are too large, or that the real one lacks, and can choose the wrong order."], "caution": "The crystal's structure or ground state is in some doubt; see the notes after the results.", "structure": {"cell": {"a": 3.975, "b": 6.632, "c": 13.093}, "sites": [["Zr", "2a", 0, 0, 0], ["Zr", "4j", 0.5, 0, 0.3731], ["Fe", "8l", 0, 0.3154, 0.3253], ["Ge", "4h", 0, 0.1986, 0.5], ["Ge", "4i", 0, 0, 0.2208]], "relaxed_in": "r²SCAN", "starting_structure": "a calculated one, made by putting other elements into a structure from the Materials Project or the Crystallography Open Database and relaxing it with the learned potential PET-OMat"}, "values": {"plasma_frequency_eV": 1.81, "rms_fermi_velocity_1e5_m_per_s": 2.02, "resistivity_times_mean_free_path_1e-16_ohm_m2": 32.3, "lowest_plasma_frequency_eV": 1.42, "highest_plasma_frequency_eV": 2.03, "resistivity_times_mean_free_path_along_best_axis_1e-16_ohm_m2": 24.5, "resistivity_times_mean_free_path_along_worst_axis_1e-16_ohm_m2": 50.6}, "ground_state": {"method": "r²SCAN", "program": "dft", "energy_above_hull_meV_per_atom": 36, "magnetic_order": "antiferromagnetic"}, "notes_on_the_results": {"notes": ["The plasma frequency is 2.03 eV along b, 1.92 along a and 1.42 along c, with a root mean square of 1.81. On their own k-mesh, these sums have 0.48 states per eV and atom at the Fermi level.", "The resistivity times λ is 24.5 × 10⁻¹⁶ Ω m² along b, 31.0 along a and 50.6 along c, with a harmonic mean of 32.3.", "The remaining notes are on the crystal's structure and ground state.", "In its magnetic order, a distortion shifts atoms by up to 0.03 Å, which is averaged out in the structure that is given."]}, "run_times": {"this_property": ["r²SCAN single point with band energies, 6 runs (22 atoms, 256 k-points, spin-polarised): from 69 s (bands at 68 k-points) to 2.8 min (bands at 320 k-points) on 16 vCPUs, summing to 13 min.", "BoltzTraP2, band interpolation and Boltzmann transport, 3 runs (22 atoms, 16 bands): from 4 s (68 irreducible k-points) to 7 s (476 irreducible k-points) on 4 vCPUs (Intel Xeon), summing to 15 s.", "Together these used 3.4 vCPU-hours."]}}